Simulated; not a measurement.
{"fragment": "CHCHCC", "formula": "C4H2", "face": "Al₃Ta(110)", "about": "Part of a network of reactions for the thermal atomic layer deposition of Al3Ta on itself. The slab was cut from the crystal at rev-vdW-DF2's lattice (a = 3.846, c = 8.550 Å), and is 8.1 Å thick, with its lowest 57% of atoms held and Al outermost. In rev-vdW-DF2 it had the lowest surface energy of 23 endings of 9 low-index faces that aren't polar, each in its smallest cell, at chemical potentials midway between those of the film's equilibria with its two neighbouring solids. In rev-vdW-DF2's tests of this slab with Cl, CO and an adatom, a finer k-mesh than the energies' moved an energy of adsorption by up to 0.01 eV (0.7%), a wider cell (where the site was the same) by 0.01 eV (0.6%), and more held layers by 0.04 eV (2.3%), where the percentages are of those energies' mean size.", "method": "Plane-wave PAW DFT. rev-vdW-DF2 made the structures and vibrations, from starts that learned potentials proposed, and r²SCAN+rVV10, optB88-vdW and RPBE are single points on those structures. optB88-vdW is close kin to rev-vdW-DF2, so their agreement shows little, and RPBE has no dispersion, so it binds large fragments too weakly. A star marks what is adsorbed. Each fragment is alone in its cell on a clean face, where a film that grows is crowded and rough. Energies are electronic, with no zero-point energy unless they say so. The slab is Al66Ta18, with its lowest 48 atoms held, in a cell of 1.40 nm² by 25 Å, with a dipole correction. Its k-mesh is 2×2 shifted for structures and 3×3 for energies, which are extrapolated from a Gaussian smearing of 0.2 eV. Each energy had a search for lower electronic states. rev-vdW-DF2's also tested for a magnet, and the other methods have spin only where it found one. Free molecules and solids were relaxed in rev-vdW-DF2 too, in cells and meshes of their own, and each method has one cutoff for them and the slab. Atoms count as bonded within 1.22 times the sum of their covalent radii plus 0.1 Å, and hollows of different stacking aren't told apart. Wavenumbers are with the slab held still, so by the reduced mass the stretch of a bond to one of its atoms is too low, by up to about half where that atom is much the lighter.", "search": "The learned potential PET-MAD relaxed 112 starts, which were made by docking it at random sites. It then tried 64 changes to the lowest. Another learned potential relaxed 144 more starts. DFT relaxed 3 of the proposed structures.", "known_errors": ["Against 9 binding energies of H, O and small molecules on Ru, Rh and Ir, derived from measurements, the mean absolute error was 0.33 eV (29% of the mean size) in rev-vdW-DF2, 0.49 (43%) in r²SCAN+rVV10, 0.33 (29%) in optB88-vdW and 0.29 (25%) in RPBE. In rev-vdW-DF2, all of them were too strong. RPBE's error is mostly that of NH₃ and two alkanes, which it binds too weakly or not at all. In rev-vdW-DF2, 7 differences between them of over 0.2 eV (0.61 on average) were 25% off, and 100% had the right sign. So rev-vdW-DF2 missed our pass mark (0.2 eV and 25%, with differences under 50% off and 85% right in sign). Trends between faces are barely tested. No measured case had a halogen, a precursor or a large ligand, or was on Mo or a compound.", "A random 75 early fragments were searched again, about three times as hard and from another seed. In rev-vdW-DF2 that found a state over 0.1 eV lower (3% of a mean formation energy) in 6 of them, by at most 0.8 eV. The larger ones among them had had about 50 to 65 starts on PET-MAD, where later ones have 112."], "first_starts_that_became_something_else_on_PET-MAD": {"cyclo[CCCHCH]*": 2, "cyclo[CCCH(CH)]*": 1}, "formation_energy_eV": {"reaction": "4 CH4(g) → CHCHCC* + 7 H2(g)", "rev-vdW-DF2": 5.45, "r²SCAN+rVV10": 6.16, "optB88-vdW": 5.35, "RPBE": 6.59, "range": "1.24 eV, 21% of their mean size (0.81 eV without RPBE)", "signs": "agree"}, "in_rev-vdW-DF2": {"bonded": "C to 2 Al and 1 Ta; C to 1 Ta; C to 2 Al", "bonds_to_the_slab_Å": {"C1–Al(s)": [1.96, 1.97], "C1–Ta(s)": [2.45], "C2–Ta(s)": [2.32], "C5–Al(s)": [2.03, 2.08]}, "own_bonds_Å": {"C1–C2": 1.35, "C2–C3": 1.39, "C3–H4": 1.1, "C3–C5": 1.43, "C5–H6": 1.09}, "bader_charge_e": -2.95, "bader_charges_e": {"C1": -1.43, "C2": -0.44, "C3": -0.04, "H4": 0.05, "C5": -1.11, "H6": 0.03}, "work_function_eV": {"clean": 4.01, "with_it": 4.01}, "d_band_centre_of_the_bonded_atoms_when_clean_eV": 0.47, "largest_move_of_a_slab_atom_Å": 0.22, "wavenumbers_cm-1": "132 213 283 296 344 363 442 473 672 757 834 927 1057 1164 1294 1537 2999 3049", "structure_Å": "C1 0.00 0.00 0.91; C2 -0.01 -1.33 1.13; C3 -0.04 -2.33 2.09; H4 -0.16 -2.06 3.15; C5 0.10 -3.68 1.64; H6 0.05 -4.49 2.37; Ta(s) 0.04 -1.25 -1.19; Al(s) -1.47 0.99 0.08; Al(s) 1.51 0.95 0.08; Al(s) 1.43 -3.51 0.12; Al(s) -1.31 -3.45 0.12"}, "run_times": ["a search for a fragment's poses with the learned potential PET-MAD (90 atoms): 772 s on 16 vCPUs (Intel Xeon).", "relaxations with a learned potential, and not DFT (90 atoms): 21 s on one shared H100.", "rev-vdW-DF2 relaxation of a slab, 4 runs (84 to 90 atoms): 35 to 197 s each on 16 vCPUs (AMD EPYC, Intel Xeon).", "rev-vdW-DF2 single point on a slab, with a search for lower electronic states, 3 runs (84 to 90 atoms): 18 to 547 s each on 16 vCPUs (AMD EPYC, Intel Xeon).", "r²SCAN+rVV10 single point on a slab, with a search for lower electronic states, 2 runs (84 to 90 atoms): 126 to 135 s each on 16 vCPUs (AMD EPYC).", "optB88-vdW single point on a slab, with a search for lower electronic states, 2 runs (84 to 90 atoms): 29 to 201 s each on 16 vCPUs (AMD EPYC, Intel Xeon).", "RPBE single point on a slab, with a search for lower electronic states, 2 runs (84 to 90 atoms): 28 to 47 s each on 16 vCPUs (AMD EPYC, Intel Xeon).", "rev-vdW-DF2 force constants of an adsorbate by finite differences in the DFT code (90 atoms): 462 s on 16 vCPUs (AMD EPYC)."]}